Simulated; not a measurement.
{"formula": "K2CuAsCl6", "space_group": "C2", "property": "spin–orbit splittings at the band edges", "method": {"name": "r²SCAN with spin–orbit coupling", "program": "dft", "known_error": "In our tests on 11 semiconductors with no atom heavier than tellurium, r²SCAN's split-off energies were typically 5% under the measured ones (in Carrier and Wei, arXiv:cond-mat/0403409), while its gaps are usually too narrow, and its spin splittings have had only one test against measurement (Sakano et al., arXiv:1205.3005)."}, "notes": ["The bands, and so the gap, were made self-consistent with spin–orbit coupling, with no atom moved.", "Coordinates of k are in the reciprocal axes of the conventional cell.", "The remaining notes are on the crystal's structure and ground state.", "r²SCAN binds monovalent Cu in halides too weakly against divalent Cu and the metal, by 0.3 to 0.5 eV for each Cu atom in our tests against measurement. So it makes the real CuCl, CuBr and CuI unstable, and halides with less Cu too stable.", "r²SCAN+rVV10 puts Cu's and Ag's filled d levels too high, so such a compound's gap is typically 1 to 2 eV too narrow, and can close."], "caution": "Some of these results are doubtful; see the notes after them.", "values": {"r²SCAN_gap_without_the_coupling_eV": 1.19, "r²SCAN_gap_with_the_coupling_eV": 1.17, "valence_top_at": "near k = (0.97, 0.01, 0)", "conduction_bottom_at": "zone-boundary point k = (1, 0, −0.5)", "valence_spin_splitting_meV": 5, "valence_spin_splitting_coefficient_α_eV_Å": 0.12, "conduction_spin_splitting_meV": 0, "conduction_spin_splitting_coefficient_α_eV_Å": "under 0.05"}, "structure": {"cell": {"a": 11.571, "b": 7.213, "c": 7.515, "beta": 127.89}, "sites": [["K", "4c", 0.2463, 0, 0.7559], ["Cu", "2a", 0, 0.065, 0], ["As", "2b", 0, 0.4942, 0.5], ["Cl", "4c", 0.039, 0.7237, 0.3183], ["Cl", "4c", 0.0465, 0.2354, 0.299], ["Cl", "4c", 0.2322, 0.9606, 0.16]], "relaxed_in": "r²SCAN+rVV10", "starting_structure": "a calculated one from the Alexandria database"}, "ground_state": {"method": "r²SCAN+rVV10", "program": "dft", "energy_above_hull_meV_per_atom": 23, "magnetic_order": "none"}, "notes_on_the_results": {"notes": ["r²SCAN's gap with the coupling, 1.17 eV, is well under HSE06's with spin–orbit coupling, 2.12, which can make the spin splittings many times too large.", "Without the coupling, neither edge is a threefold level that lies clear of the other bands, so no split-off energy is given.", "Spins at the valence edge: the band's two branches lie 4.8 meV apart. The edge lies 0.023 Å⁻¹ from the zone-boundary point k = (1, 0, 0), where time reversal makes them meet, and 1.1 meV higher than the band there. Near that point they part by 2αk, with a linear coefficient α of 0.12 eV Å roughly along [2 0 3] and next to nothing across it. The spins keep mostly to one axis, roughly along [0 0 1]. Their component along it makes up 99% of their squared length, with each direction of k weighted by its splitting squared. Rashba's pattern makes up 45% of the spins' squared length, with the same weights.", "Spins at the conduction edge: the band's two branches lie within 1 meV of each other. Near the zone-boundary point k = (1, 0, −0.5) they have no splitting that is linear in k, or one with a coefficient under 0.05 eV Å. The fit gives about 0.027, which is too small to be resolved here.", "The remaining notes are on the crystal's structure and ground state.", "The crystal's relaxation began in space group P1 with 10 atoms in the primitive cell, and ended within 0.03 Å of the higher symmetry of space group C2."]}, "run_times": {"this_property": ["r²SCAN single point (10 atoms, 48 k-points): 15 s on 4 vCPUs (Intel Xeon).", "r²SCAN single point (10 atoms, 180 k-points): 19 s on 16 vCPUs (Intel Xeon).", "r²SCAN single point with band energies (10 atoms, 48 k-points, bands at 112 k-points): 6 s on 16 vCPUs (AMD EPYC).", "r²SCAN single point with band energies (10 atoms, 48 k-points, bands at 22 k-points): 11 s on 4 vCPUs (AMD EPYC).", "r²SCAN+SOC single point with band energies (10 atoms, 48 k-points, with a search for the band edges over many further k-points): 53 s on 16 vCPUs (Intel Xeon).", "Together these used 23 vCPU-minutes."]}}